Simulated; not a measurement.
{"film": "CuAl2", "face": "θ-CuAl₂(001)", "precursor": "Cu(dmap)2", "co_reactants": ["AlI3", "H2"], "abbreviations": {"Hdmap": "1-dimethylamino-2-propanol, C5H13NO", "dmap": "1-dimethylamino-2-propoxide, C5H12NO"}, "about": "A calculated cycle of thermal atomic layer deposition (ALD), in growth on one face of the film itself, so it says nothing of nucleation on another material. Its values are calculated, and use a measurement only where they say so. The precursor and the process may never have been tried, and volatility wasn't calculated. * marks an adsorbed species, (g) a gas and (s) a solid. Formulas show which atoms are joined, and no multiple bonds.", "caveat": "In rev-vdW-DF2's tests of this slab with Cl, CO and an adatom, a finer k-mesh than the energies' moved an energy of adsorption by up to 0.07 eV (5.8%), a wider cell (where the site was the same) by 0.02 eV (1.8%), and more held layers by 0.10 eV (8.0%), where the percentages are of those energies' mean size. The film is taken to be this form of the crystal, though it may grow in another, or be amorphous.", "series": ["Thermal ALD on θ-CuAl₂(001) with AlI3 and then H2, in which the metal's precursor changes", "Thermal ALD on θ-CuAl₂(001) from Cu(dmap)2, in which the co-reactant changes", "Thermal ALD from Cu(dmap)2 and AlI3 and then H2, in which the film or its face changes"], "conditions": "Cu(dmap)2 at 10 Pa for 2 s, then AlI3 at 100 Pa for 10 s, then H2 at 100 Pa for 10 s, each followed by 5 s in vacuum. Single AlI3 units are in equilibrium with larger molecules, which are taken to land as such units with no barrier.", "method": {"slab": "The slab was cut from the crystal at rev-vdW-DF2's lattice (a = 6.044, c = 4.870 Å), and is 7.1 Å thick, with its lowest 55% of atoms held and Al outermost. In rev-vdW-DF2 it had the lowest surface energy of 29 endings of 9 low-index faces that aren't polar, each in its smallest cell, at chemical potentials midway between those of the film's equilibria with its two neighbouring solids.", "dft": "Plane-wave PAW DFT in our DFT code. Each adsorbed fragment and each step was calculated alone on a slab about 11 to 14 Å wide. Learned potentials proposed poses and paths, and rev-vdW-DF2 gave the structures and the adsorbates' harmonic vibrations. r²SCAN+rVV10, optB88-vdW and RPBE are single points on those. optB88-vdW is close kin to rev-vdW-DF2, so their agreement shows little. RPBE has no dispersion, and can leave a molecule unbound on those structures, which acts as a false barrier to its landing, so its kinetics means little for bulky precursors.", "network": "The steps were listed by rule: the loss of each ligand, the scissions of small fragments, chosen transfers of H and of ligands, and the ways to volatile products. A step outside that list may be faster. A metal complex or silane that any of our cycles doses is taken only in the pose in which it lands, even where a step makes it on the face. Some have a form that is lower by 0.2 to about 2 eV, so such a step can be far too slow. A larger ligand breaks down only by the one or two routes that a rough search with the learned potential PET-MAD found easiest, and takes H in one order. That choice matters: for one Ru precursor, adding other cycles' carbon fragments cut the growth 7 to 600 times, and the precursor's own deposition thousands of times. The co-reactant by itself runs on all this cycle's steps, which depend on the precursor's ligands, so its own deposit, and whether growth counts as self-limited, can differ greatly between cycles on one face.", "rates": "Harmonic transition-state theory, on the adsorbates' own modes less a saddle's lowest, with those under 50 cm⁻¹ raised to that, and ideal gases with their full entropy. There's no tunnelling, and equivalent paths count once. Diffusion and a molecule's landing in its adsorbed state are assumed to have no barrier. An atom joins or leaves a solid, with no barrier, as a bare adatom. On a flat face a lone one usually lies well above the solid, so the last ligand may leave more easily at a real step or island. A metal atom can also do so with one of the face's O, as at a kink, and in a further run with one halogen. Either can give etching, which may or may not be real. Where DFT's layers of a compound film's own elements, or of Al or Zn, gather into islands, atoms also pass straight between those and the solids, which can speed etching as well as growth, though a step's values are a lone adatom's. Other atoms first have to leave theirs.", "simulation": "Our own mean-field rate equations, with 15 sites a nm² and nothing fitted to measurements, ran from the clean face for up to 100 cycles. Residues can go on building up for thousands, so even a growth that isn't marked as still changing may later fall, or stop. By-products never return, one with a metal, Si or B but no C or H leaves no faster than its vapour pressure in that functional allows (where it isn't also a reactant, and the calculated solids and 100 Pa of O2 can make it up; RPBE's is often many powers of ten above the others', and can give false etching), and the face keeps its structure. In a cycle, residues stay on top and block the face, and a solid that their chemical potentials favour is only noted. The precursor was also run by itself, on the steps that all its cycles on this face share, and once more with its metal's carbides, nitrides, oxides and phosphides free to grow and one atomic layer of the film within reach. Any carbon of its own can also become graphite, with no barrier, in a third such run, and in no other. In those three its own O, and its N except on a nitride, are crowded as its other fragments are. No other solid has a surface of its own, so the model can miss the growth of an oxide that ends a real window. The cycles ended sooner only where they repeated exactly, or were very slow to integrate. Any others are marked as still changing if their deposit varied by over 5% plus 0.005 atoms a nm² in the last 30, unless they swing. A swing's mean can depend on the time steps. The metal and each calculated compound of the film's two elements can grow, with no barrier to nucleation or to mixing, though a bare metal atom reaches a compound only through its pure solid, and one atomic layer of the earlier film can react in each cycle, or in the whole of a reactant's run by itself. Many windows rest on that depth. Bare foreign adatoms that are under 1e-20 a site name no solid, unless the face also holds islands of them, or bare carbon chains.", "crowding": "A fragment's binding weakens as in DFT's layers of it, or of one with the same two or more atoms other than H, and steeply beyond the densest, which a small cell can make too sharp for a large ligand. Any other, and NH3, is raised by the layer's spreading pressure times its van der Waals footprint, and if it's volatile by at most its binding. Any attraction in DFT's layers is left out, unless single atoms gather into islands. A gas with a calculated vapour pressure counts as volatile above 1e-4 Pa, a sharp switch that can itself start or stop the growth. Only this cycle's own layers lend their curves, so another cycle on this face may crowd the same fragment differently. A molecule that may lie on top of the layer takes almost no room, so one that evaporates slowly can pile up past a layer. A metal complex's saddle is raised as its reactants are, and any other by the mean of its two sides. There are no hydrogen bonds between unlike species, so NH3 and H2O are hindered too much. In 5678 of our rev-vdW-DF2 calculations of a fragment or a saddle in a layer of another, made after this rule was chosen, the mean rise was 0.52 eV, and 0.80 eV by this rule, whose mean error was 0.50 eV (77% of the rises' mean size). 40% of those layers were of O, CO, Cl or F, and 75% on pure metals. A full layer can jam, since a step's products need their whole size in it, which can give a false lack of growth. Growth can be very sensitive to those sizes: making one residue 7% smaller cut one cycle's a hundredfold, and giving fragments that differ only in H their own sizes, in place of one, moved some onsets by over 200 K, in several functionals alike. The model also assumes that H crowds only H, that bare metal atoms crowd only each other, that a co-reactant's own O, N, halogen, Si, B, Al or Zn species crowd only each other (but for O beside a halide or oxide precursor), and that all the rest crowd each other. In DFT's layers those groups do crowd each other. The assumption stands in for a real layer's defects and for reactions on top of it, so the groups' amounts can add up to more than a real face holds. One further run has a single group. Where a layer was calculated in two cells, and its lone fragment binds more strongly in the wider one than in the narrower, that gain is left out, as is any smaller repulsion."}, "checks_against_measurements": ["This model missed our pass mark against published processes (70% of each outcome right, and temperatures within 50 K, better than guessing their median and 75% in order). So did an earlier version, whose cases guided its changes. It ran at its own doses, on flat faces, and is fitted to no case, but wasn't built blind to any. Growth counted, self-limited or not, at any temperature that the paper tried, unless one foreign solid stayed favoured. The figures are rev-vdW-DF2's. Its new cases are too few for a pass. Of 6 processes that grew the metal, it grew it in 3, but all of those are just old cases with one more dose. In 6 that grew an oxide or a nitride, it grew no metal, but nothing else either. For 7 precursors, its temperatures of decomposition were a mean 219 K from the published ones (42% of the absolute temperature; +162 K with its sign), or 120 K (23%; +40 K) if their carbon can become graphite, against 85 K for guessing their median. Many of the published ones are only upper bounds, and one is disputed. On the old cases, which are no test of the changes, it grew the metal in 19 of the 24 that did (RPBE in 4, and rev-vdW-DF2 in 2 if every adsorbate crowds every other), and wrongly in 3 of the 11 that didn't. It was off by 78 K (16%; +58 K) in 18 lowest reported temperatures of growth, against 47 K for guessing, and by 267 K (50%; +255 K) in 8 of decomposition, or 126 K (24%; +37 K) with graphite, against 86 K. Temperatures outside 50 to 650 °C count as those ends, and without graphite 9 of the 15 precursors didn't decompose below 650 °C. Most of the processes that grew the metal burn the ligands of Ru, Rh or Ir, and none confirms the model's growth from a chloride, or of a silicide or an aluminide.", "Against the tabulated enthalpies of 26 whole reactions of 12 precursors (halides, carbonyls and RuO₄), for each molecule of precursor, the mean absolute error was 1.57 eV (47% of the mean size) in rev-vdW-DF2, 1.59 (47%) in r²SCAN+rVV10, 1.94 (57%) in optB88-vdW and 1.76 (52%) in RPBE. Every one was too far uphill in every method, so the methods' spread doesn't show this error. VASP repeated three of them in all but RPBE, and was a further 0.05 to 0.36 eV uphill (2% to 13% of the error). In rev-vdW-DF2, 93 differences between them of over 0.3 eV (5.1 on average) were 15% off, and 95% had the right sign. So rev-vdW-DF2 missed our pass mark (0.5 eV and 15%). For 3 that burn two precursors' ligands, the mean absolute error was 5.53 eV (8.9% of the mean size) in rev-vdW-DF2, 4.46 (7.1%) in r²SCAN+rVV10, 5.67 (9.1%) in optB88-vdW and 4.88 (7.8%) in RPBE. So rev-vdW-DF2 missed our pass mark (the same).", "Against 15 barriers of small molecules on Ru, Rh, Ir and NiAl, derived from measurements (three are those of functionals that match molecular beams, one of them RPBE), the mean absolute error was 0.41 eV (46% of the mean size) in rev-vdW-DF2, 0.50 (55%) in r²SCAN+rVV10, 0.35 (39%) in optB88-vdW and 0.16 (18%) in RPBE. On average rev-vdW-DF2 put the 7 from the gas 0.56 eV (77%) too low, the 5 splittings on the surface 0.29 eV (31%) too low and the 3 recombinations 0.28 eV (22%) too high. In rev-vdW-DF2, 29 differences between them of over 0.2 eV (0.87 on average) were 58% off, and 86% had the right sign. So rev-vdW-DF2 missed our pass mark (0.2 eV and 25%, with differences under 50% off and 85% right in sign). RPBE met it. Trends between faces are barely tested. No measured case had a halogen, a precursor or a large ligand, or was on Mo or a silicide.", "Against 9 binding energies of H, O and small molecules on Ru, Rh and Ir, derived from measurements, the mean absolute error was 0.33 eV (29% of the mean size) in rev-vdW-DF2, 0.49 (43%) in r²SCAN+rVV10, 0.33 (29%) in optB88-vdW and 0.29 (25%) in RPBE. In rev-vdW-DF2, all of them were too strong. RPBE's error is mostly that of NH₃ and two alkanes, which it binds too weakly or not at all. In rev-vdW-DF2, 7 differences between them of over 0.2 eV (0.61 on average) were 25% off, and 100% had the right sign. So rev-vdW-DF2 missed our pass mark (0.2 eV and 25%, with differences under 50% off and 85% right in sign). Trends between faces are barely tested. No measured case had a halogen, a precursor or a large ligand, or was on Mo or a compound."], "this_network": {"fragments": 98, "steps": {"with a saddle": 151, "with no saddle on their lowest proposed path": 1, "dropped, since a fragment of theirs falls apart by itself": 2, "left out for want of a value": 1}, "layers": 20, "left_out": ["AlI* + H* → Al* + HI*"]}, "how_steps_are_given": "Each functional's list is the reaction energy and the barrier (electronic, in eV), and log10 of the rate constant per second at 200, 300 and 400 °C. All are for the bare face, and count from reactants that lie apart, so crowding changes them. A rate is the constant times each reactant's coverage, and a landing's is for one site at its dose's pressure. The bonds and the prefactor are rev-vdW-DF2's, and the prefactor goes with the electronic barrier at 300 °C. The lists of fastest steps rank only scissions, chosen transfers and desorption, and not additions or most other reverse steps, which may be faster.", "cycle": {"simulation": "rev-vdW-DF2's at 125 °C", "outcome": "self-limited growth, off the film's composition, with solid C favoured", "its last cycle's balance for each Cu atom, to two figures, without traces but with side reactions, which an endless supply of gas can make huge": "Cu(dmap)2(g) + 0.97 H2(g) → Cu(s) + 2 Hdmap(g)", "route": "One closed route along that cycle's net flows, for one unit of Cu. Others run beside it, so its net reaction needn't be the balance. On balance this route takes up no AlI3.", "net": {"reaction": "Cu(dmap)2(g) + H2(g) → Cu(s) + 2 Hdmap(g)", "electronic energy, and free energy at 200, 300 and 400 °C with each gas at 1 bar, in eV": {"rev-vdW-DF2": [-1.51, -1.64, -1.71, -1.77], "r²SCAN+rVV10": [-1.37, -1.5, -1.57, -1.63], "optB88-vdW": [-1.33, -1.46, -1.53, -1.59], "RPBE": [-1.83, -1.96, -2.03, -2.09]}, "agreement": "The functionals agree on the sign at 300 °C, where they differ by up to 0.50 eV, or 29% of its mean size.", "by_other_methods": {"about": "Enthalpy at 298 K, partly from measurement. The gases and the solid's free atoms are in each method, in Gaussians, with rev-vdW-DF2's vibrations. The atoms condense by their elements' measured enthalpies of sublimation (CRC Handbook, 2000), and a compound forms from its elements in rev-vdW-DF2. It has no spin–orbit coupling, whose lowering of a heavy atom would put deposition further downhill. No rate or simulation uses it. Against the tabulated enthalpies of 12 reductions of gaseous halides and oxides by H₂, the mean absolute error was 0.46 eV (20% of the mean size) in ωB97M-V, 0.55 (23%) in ωB97M(2) and 0.35 (15%) in CCSD(T). So ωB97M-V missed our pass mark (0.5 eV and 15%). On the 26 reactions by which the slabs' methods were checked, the mean absolute error was 0.72 eV (21% of the mean size) in ωB97M-V, 0.85 (25%) in ωB97M(2) and 0.32 (9.4%) in CCSD(T). On the 3 that burn ligands, the mean absolute error was 1.68 eV (2.7% of the mean size) in ωB97M-V, 1.68 (2.7%) in ωB97M(2) and 0.32 (2.1%) in CCSD(T) (on the 1 that gave a value). No scored case had Rh or Ir.", "enthalpy_at_25_°C_eV": {"ωB97M-V": -1.23, "ωB97M(2)": -1.18}}}, "doses": [{"dose": "Cu(dmap)2", "sum": "Cu(dmap)2(g) → Cu(s) + 2 dmap*", "steps": [{"step": "Cu(dmap)2(g) → Cu(dmap)2*", "rev-vdW-DF2": [-4.84, 0.0, 3.7, 3.7, 3.6], "r²SCAN+rVV10": [-5.05, 0.0, 3.7, 3.7, 3.6], "optB88-vdW": [-5.02, 0.0, 3.7, 3.7, 3.6], "RPBE": [-2.65, 0.0, 3.7, 3.7, 3.6]}, {"step": "Cu(dmap)2* → Cu(dmap)* + dmap*", "rev-vdW-DF2": [-0.98, 0.18, 10.7, 11.0, 11.2], "r²SCAN+rVV10": [-1.18, 0.24, 10.1, 10.5, 10.8], "optB88-vdW": [-0.94, 0.15, 11.0, 11.3, 11.5], "RPBE": [-1.08, 0.06, 12.0, 12.1, 12.2], "bonds_at_the_saddle": "Cu–O 3.23 Å", "log10_prefactor": 12.6}, {"step": "Cu(dmap)* → Cu* + dmap*", "rev-vdW-DF2": [-0.16, 0.44, 8.3, 9.0, 9.6], "r²SCAN+rVV10": [-0.23, 0.41, 8.6, 9.3, 9.8], "optB88-vdW": [-0.22, 0.37, 9.0, 9.6, 10.1], "RPBE": [-0.05, 0.42, 8.4, 9.2, 9.7], "bonds_at_the_saddle": "Cu–N 3.15 Å", "log10_prefactor": 12.9}, {"step": "Cu* → Cu(s)", "reaction_energy_eV": {"rev-vdW-DF2": -0.4, "r²SCAN+rVV10": -0.4, "optB88-vdW": -0.36, "RPBE": -0.32}}]}, {"dose": "H2", "sum": "2 dmap* + H2(g) → 2 Hdmap(g)", "steps": [{"step": "H2(g) → H2*", "rev-vdW-DF2": [-0.05, 0.0, 5.8, 5.7, 5.7], "r²SCAN+rVV10": [-0.05, 0.0, 5.8, 5.7, 5.7], "optB88-vdW": [-0.06, 0.0, 5.8, 5.7, 5.7], "RPBE": [0.01, 0.01, 5.8, 5.7, 5.7]}, {"step": "H2* → 2 H*", "rev-vdW-DF2": [-0.13, 0.63, 3.9, 4.9, 5.5], "r²SCAN+rVV10": [-0.1, 0.56, 4.7, 5.5, 6.0], "optB88-vdW": [-0.22, 0.68, 3.5, 4.5, 5.2], "RPBE": [-0.07, 0.73, 2.8, 4.0, 4.7], "bonds_at_the_saddle": "H–H 1.10 Å", "log10_prefactor": 10.4}, {"step": "dmap* + H* → Hdmap*", "times": "2", "rev-vdW-DF2": [1.27, 1.5, -2.8, -0.1, 1.8], "r²SCAN+rVV10": [1.42, 1.68, -4.7, -1.6, 0.5], "optB88-vdW": [1.41, 1.63, -4.2, -1.2, 0.9], "RPBE": [1.08, 1.38, -1.5, 1.0, 2.7], "bonds_at_the_saddle": "O–H 1.31 Å", "log10_prefactor": 13.1}, {"step": "Hdmap* → Hdmap(g)", "times": "2", "rev-vdW-DF2": [1.26, 1.26, 6.0, 8.2, 9.7], "r²SCAN+rVV10": [1.4, 1.4, 4.5, 6.9, 8.6], "optB88-vdW": [1.34, 1.34, 5.1, 7.4, 9.1], "RPBE": [0.09, 0.09, 13.0, 13.1, 13.1], "log10_prefactor": 19.2}]}]}, "competing_reactions": {"fastest_steps_of_each_reactant_and_ligand": {"Cu(dmap)2*": [{"step": "Cu(dmap)2* → Cu(dmap)* + dmap*", "values": "as above"}, {"step": "Cu(dmap)2* → Cu(CH3N(CH3)CH2C(CH3)O)(dmap)* + H*", "rev-vdW-DF2": [0.27, 1.51, 0.1, 2.6, 4.3], "r²SCAN+rVV10": [0.46, 1.81, -3.1, -0.1, 2.0], "optB88-vdW": [0.16, 1.43, 0.9, 3.2, 4.9], "RPBE": [0.36, 1.34, 1.8, 4.0, 5.5], "bonds_at_the_saddle": "C–H 1.97 Å", "log10_prefactor": 15.8}, {"step": "Cu(dmap)2* + H* → Cu(dmap)* + Hdmap*", "rev-vdW-DF2": [0.29, -0.3, 2.1, 3.7], "r²SCAN+rVV10": [0.24, 1.25, 0.0, 2.3, 3.9], "optB88-vdW": [0.46, 1.43, -1.9, 0.7, 2.6], "RPBE": [0.0, 1.27, -0.1, 2.2, 3.8], "bonds_at_the_saddle": "Cu–O 2.75 Å, O–H 1.23 Å", "log10_prefactor": 13.3}, {"step": "Cu(dmap)2* → Cu(dmap)2(g)", "rev-vdW-DF2": [4.84, 4.84, -31.0, -22.2, -16.0], "r²SCAN+rVV10": [5.05, 5.05, -33.2, -24.0, -17.6], "optB88-vdW": [5.02, 5.02, -32.8, -23.7, -17.3], "RPBE": [2.65, 2.65, -7.6, -2.9, 0.4], "log10_prefactor": 20.4}], "AlI3*": [{"step": "AlI3* → AlI2* + I*", "note": "Its lowest proposed path had no saddle. Any further barrier is the height of a pose on that path over the lowest one.", "rev-vdW-DF2": [-0.12, 0.1, 12.6, 12.8, 13.0], "r²SCAN+rVV10": [-0.27, 0.19, 11.6, 12.1, 12.4], "optB88-vdW": [-0.1, 0.13, 12.2, 12.5, 12.8], "RPBE": [-0.01, 0.25, 10.9, 11.5, 11.9], "log10_prefactor": 13.7}, {"step": "AlI3* → AlI3(g)", "rev-vdW-DF2": [2.18, 2.18, -5.3, -1.5, 1.2], "r²SCAN+rVV10": [2.13, 2.13, -4.9, -1.1, 1.5], "optB88-vdW": [2.28, 2.28, -6.4, -2.3, 0.4], "RPBE": [1.3, 1.3, 4.1, 6.3, 7.8], "log10_prefactor": 17.7}], "H2*": [{"step": "H2* → H2(g)", "rev-vdW-DF2": [0.05, 0.05, 11.3, 11.2, 11.2], "r²SCAN+rVV10": [0.05, 0.05, 11.3, 11.3, 11.2], "optB88-vdW": [0.06, 0.06, 11.2, 11.1, 11.1], "RPBE": [-0.01, 0.0, 12.0, 11.8, 11.6], "log10_prefactor": 11.7}, {"step": "H2* → 2 H*", "values": "as above"}], "dmap*": [{"step": "dmap* → CH3CHCH2N(CH3)CH3* + O*", "rev-vdW-DF2": [-1.3, 1.02, 3.7, 5.5, 6.7], "r²SCAN+rVV10": [-1.19, 1.15, 2.4, 4.4, 5.8], "optB88-vdW": [-1.41, 0.94, 4.5, 6.2, 7.3], "RPBE": [-1.37, 1.02, 3.8, 5.5, 6.8], "bonds_at_the_saddle": "C–O 2.05 Å", "log10_prefactor": 14.4}, {"step": "dmap* → CH3N(CH3)CH2CH(CH2)O* + H*", "rev-vdW-DF2": [0.26, 1.63, -2.4, 0.3, 2.2], "r²SCAN+rVV10": [0.37, 1.64, -2.5, 0.2, 2.1], "optB88-vdW": [0.15, 1.68, -2.9, -0.1, 1.9], "RPBE": [0.32, 1.72, -3.4, -0.5, 1.5], "bonds_at_the_saddle": "C–H 1.62 Å", "log10_prefactor": 14.6}, {"step": "dmap* → CH3N(CH3)CH2C(CH3)O* + H*", "rev-vdW-DF2": [0.34, 1.79, -4.1, -1.1, 1.0], "r²SCAN+rVV10": [0.48, 1.96, -5.9, -2.6, -0.2], "optB88-vdW": [0.25, 1.78, -4.0, -1.0, 1.1], "RPBE": [0.44, 1.78, -4.0, -1.0, 1.1], "bonds_at_the_saddle": "C–H 2.15 Å", "log10_prefactor": 14.6}]}, "the_precursor_alone": {"about": "One dose and purge of the precursor on the clean face at 400 °C, in rev-vdW-DF2's simulation.", "gases_given_off_less_taken_up_per_nm2": {"Cu(dmap)2(g)": -9.0, "CH3CHCH2(g)": 9.0, "CH3NCH2(g)": 8.7, "H2(g)": 6.9, "CH3CHCHN(CH3)CH3(g)": 4.6, "Hdmap(g)": 1.0, "CH3N(CH3)CH2CHCH2(g)": 0.54}, "left_on_each_nm2": {"O*": 14, "Al(dmap)*": 2.5, "Al*": 0.58, "Cu*": 0.22, "N*": 0.07}, "one_of_its_routes": "11/7 CuAl2(s) + Cu(dmap)2(g) → 2/7 Cu9Al4(s) + 2 Al(dmap)*", "steps": [{"step": "Cu(dmap)2(g) → Cu(dmap)2*", "values": "as above"}, {"step": "Cu(dmap)2* → Cu(dmap)* + dmap*", "values": "as above"}, {"step": "Cu(dmap)* → Cu* + dmap*", "values": "as above"}, {"step": "Cu* → Cu(s)", "values": "as above"}, {"step": "9/14 CuAl2(s) → 1/14 Cu9Al4(s) + Al*", "times": "1.062", "reaction_energy_eV": {"rev-vdW-DF2": 0.19, "r²SCAN+rVV10": 0.25, "optB88-vdW": 0.14, "RPBE": 0.15}}, {"step": "Al* + dmap* → Al(dmap)*", "times": "2", "note": "Its top is the highest of several saddles.", "rev-vdW-DF2": [0.23, -0.7, 1.7, 3.4], "r²SCAN+rVV10": [0.33, 1.41, -2.1, 0.5, 2.4], "optB88-vdW": [0.24, 1.3, -0.9, 1.5, 3.2], "RPBE": [0.02, 1.14, 0.8, 2.9, 4.4], "bonds_at_the_saddle": "Al–N 2.15 Å", "log10_prefactor": 12.9}, {"step": "9/4 Cu(s) + Al* → 1/4 Cu9Al4(s)", "times": "4/9", "reaction_energy_eV": {"rev-vdW-DF2": -0.75, "r²SCAN+rVV10": -0.91, "optB88-vdW": -0.67, "RPBE": -0.72}}, {"step": "2 CuAl2(s) → Cu2Al3(s) + Al*", "times": "4/9", "reaction_energy_eV": {"rev-vdW-DF2": 0.22, "r²SCAN+rVV10": 0.17, "optB88-vdW": 0.11, "RPBE": 0.2}}, {"step": "9/19 Cu2Al3(s) → 2/19 Cu9Al4(s) + Al*", "times": "0.9383", "reaction_energy_eV": {"rev-vdW-DF2": 0.17, "r²SCAN+rVV10": 0.29, "optB88-vdW": 0.15, "RPBE": 0.12}}]}, "by_thermodynamics": {"about": "Each reactant's most favourable overall reaction by itself or with the film, whatever its rate, among the calculated solids and this network's gases, by rev-vdW-DF2's free energy at 300 °C.", "Cu(dmap)2": {"reaction": "53/3 CuAl2(s) + Cu(dmap)2(g) → 2/3 Al2O3(s) + 10/3 Al4C3(s) + 56/3 CuAl(s) + 2 AlN(s) + 12 H2(g)", "electronic energy, and free energy at 200, 300 and 400 °C with each gas at 1 bar, in eV": {"rev-vdW-DF2": [-14.65, -22.4, -23.42, -24.47], "r²SCAN+rVV10": [-16.7, -24.45, -25.47, -26.52], "optB88-vdW": [-17.44, -25.18, -26.21, -27.25], "RPBE": [-9.52, -17.27, -18.29, -19.34]}, "agreement": "The functionals agree on the sign at 300 °C, where they differ by up to 7.92 eV, or 34% of its mean size."}, "AlI3": "none", "H2": "none"}, "decomposition_in_the_gas": {"method": "Single points in Gaussian bases in our DFT code, on PBE0-D3(BJ) structures, for the single steps that a search with the learned potential OrbMol-v2 found likeliest. Saddles have transition-state theory's rates, and bonds that break without one a ceiling, from rejoining at every collision. The rates are for 10 Pa of the vapour in 100 Pa of N2, and are forward ones alone, so less is lost where the products rejoin. Surfaces, chains and routes of several steps aren't counted, and can be far faster. Against 5 measured rates of silanes' and aluminium alkyls' eliminations at high pressure, the rates were off by a mean factor of 18.1 in ωB97M-V, 19.8 in PBE0-D3(BJ) and 86.0 in r²SCAN-D4. As free-energy barriers, in ωB97M-V, 8 differences between them of over 0.2 eV (0.68 on average) were 29% off, and 100% had the right sign. So ωB97M-V missed our pass mark (tenfold, with differences under 50% off and 85% right in sign). No transition metal's rate was checked, nor the slowing at low pressure. These rates aren't in the simulation.", "Cu(dmap)2": {"fastest_at_400_°C": "Cu(dmap)2 → CuH(dmap) + CH3N(CH3)CH2C(CH3)O", "log10 of the calculated channels' forward rate per second at 200, 300 and 400 °C": {"ωB97M-V": [-3.4, -0.4, 1.7], "PBE0-D3(BJ)": [-2.5, 0.4, 2.4], "r²SCAN-D4": [-1.3, 1.3, 3.2], "ωB97M(2)": [-3.2, -0.2, 1.9]}}, "AlI3": {"fastest_at_400_°C": "AlI3 → AlI2 + I", "log10 of a ceiling on the calculated channels' forward rate per second at 200, 300 and 400 °C": {"ωB97M-V": [-21.0, -15.3, -11.3], "PBE0-D3(BJ)": [-20.9, -15.2, -11.2], "r²SCAN-D4": [-20.4, -14.8, -10.9], "ωB97M(2)": [-22.0, -16.1, -12.0], "CCSD(T)": [-21.9, -16.1, -12.0]}, "notes_on_the_results": {"doubts": ["The splitting of Al2I6 isn't counted as decomposition. In ωB97M-V, 14.1% of the formula units in 10 Pa are single AlI3 at 100 °C, and 100% at 400 °C. The total lacks their reactions with each other, and the oligomers' own channels."]}}, "H2": {"fastest_at_400_°C": "H2 → 2 H", "log10 of a ceiling on the calculated channels' forward rate per second at 200, 300 and 400 °C": {"ωB97M-V": [-39.8, -31.6, -25.8], "PBE0-D3(BJ)": [-38.0, -30.1, -24.5], "r²SCAN-D4": [-39.4, -31.3, -25.6], "ωB97M(2)": [-39.8, -31.6, -25.8], "CCSD(T)": [-40.2, -31.9, -26.1]}}}}, "simulated_growth": {"about": "Simulated every 25 °C. Growth is the metal's atoms a nm² in the last cycle, and counts from 0.15. It's unlimited, as in chemical vapour deposition, if it's over 30 or if a dose of the precursor by itself still deposits over a quarter as much after 200 to 1,900 s of it, on the shared steps, which lack any traps or routes that this cycle's add. That deposit may then still be changing, by tenfold or more. What one reactant deposits otherwise is named at about that share, and etching is a net loss of the metal. Such rates assume an endless supply of gas. Self-limited growth needn't be saturated, since the cycle may clear the residues that stop a reactant by itself. A window is where growth is self-limited, the metal's share of the deposit is within 9 at.% of the film's, the precursor doesn't go on depositing with its residues, and no foreign solid is named. One is named only if it's favoured at the end of every dose (in unlimited growth, of the precursor's), among the elements and the incomplete set of compounds, nearly all binary, that were calculated. The face also has to hold over one atom a nm² of each of its foreign elements, even if only in whole ligands, so a solid may be favoured within a window too. Of several, the one that gains most for each of its atoms is named, though another may be more stable. All four functionals put every checked deposition from a halide, a carbonyl or RuO4 too far uphill, by about half of its enthalpy's mean size, so a lack of growth, or etching, may be false even where they agree.", "doubt": "As the precursor lands, a ligand already lets go of much of its hold on the metal, so its binding includes that, and its first barriers aren't those of the whole molecule. Whether a search finds such a form is partly chance, and can make similar precursors' binding differ by over 2 eV. The precursor's carbon has no sink in the model's main runs, so any that stays shuts the face, and limits the growth by assumption. A lack of deposition by the precursor alone, or a window's upper end, is therefore no sign that it's stable. In the other limit, if its carbon can also become graphite with no barrier, which may be too easy, the precursor alone still stops up to 650 °C in rev-vdW-DF2. Other residues, or fragments that don't reach bare C, can still shut the face, so that is no sign of stability either. Up to 400 °C the film is etched as CuI in only some functionals (350 to 400 °C in RPBE), so that may be their error. At 350 °C that gas's vapour pressure is about 1e-5 Pa in rev-vdW-DF2, 1e-9 Pa in r²SCAN+rVV10, 1e-6 Pa in optB88-vdW and 1e2 Pa in RPBE. Near or below the simulated amounts of Cu*, dmap*, I* and O*, DFT's layers rebuild the face or react, so their saturation is unsure, and a real face may go on reacting.", "rev-vdW-DF2": {"outcomes": {"50 °C": "no growth of CuAl2, with solid Al2O3 favoured", "75 to 100 °C": "no growth of CuAl2, with solid C favoured", "125 °C": "self-limited growth, off the film's composition, with solid C favoured", "150 °C": "no growth of CuAl2, with solid Al2O3 favoured", "175 to 200 °C": "no growth of CuAl2, with solid C favoured", "225 to 250 °C": "no growth of CuAl2", "275 to 375 °C": "no growth of CuAl2, with solid Al2O3 favoured", "400 to 475 °C": "no growth of CuAl2", "500 to 525 °C": "etching", "550 to 650 °C": "etching; a dose converts or removes nearly all of the main solid within reach, so the amounts may depend on that assumed depth"}, "°C": [100, 150, 200, 250, 300, 350, 400], "Cu in a cycle": [0.12, 0.025, 0.036, 0.029, 0.013, 0.015, 0], "Al in a cycle": [0, 0, 0, 0, 0, 0, 0], "Cu from the precursor alone, with no sink for its carbon": [0, 0.007, 0.014, 0, 0, 0, 0], "Cu from the precursor alone, if its residues can form solids, and its carbon graphite, with no barrier": [0, 0.007, 0.014, 0, 0, 0, 0], "still_changing_in_the_last_cycle": "75 and 250 °C", "earlier_cycles_that_did_grow_where_the_last_doesn't,_if_ten_or_more": {"200 °C": 10, "225 °C": 10, "250 °C": 11, "275 °C": 13, "300 °C": 17, "325 °C": 13}, "C left in broken ligands by its first dose": [0, 5.3, 3.6, 0, 0, 0.0098, 0.013], "at_100_°C_where_the_cycles_give_no_growth": {"left_on_each_nm2": {"O*": 7.9, "I*": 6.2, "Cu*": 5.3, "dmap*": 1.4}, "most_limiting_step": "H2* → 2 H*, in the dose and purge of H2. Its barrier on the bare face is 0.63 eV. Made ten times faster both ways, it raises the growth a few cycles later from 0.12 to 0.21, the most of 6 tried that pile up no residue. Over the last 20 of 200 more cycles the mean growth is 0.2 with that haste, and 0.11 without."}}, "r²SCAN+rVV10": {"outcomes": {"50 to 550 °C": "no growth of CuAl2, with solid Al2O3 favoured", "575 to 650 °C": "no growth of CuAl2, with solid AlN favoured"}, "°C": [100, 150, 200, 250, 300, 350, 400], "Cu in a cycle": [0, 0.011, 0.0094, 0, 0, 0.021, 0.038], "Al in a cycle": [0, 0, 0, 0, 0, -0.0081, 0.03], "Cu from the precursor alone, with no sink for its carbon": [0, 0.0062, 0.023, 0, 0, 0, 0], "Cu from the precursor alone, if its residues can form solids, and its carbon graphite, with no barrier": [0, 0.0062, 0.023, 0, 0, 0, 0], "still_changing_in_the_last_cycle": "200 to 225, 325, 400 to 500 and 625 °C", "earlier_cycles_that_did_grow_where_the_last_doesn't,_if_ten_or_more": {"75 °C": 12, "375 °C": 16}, "C left in broken ligands by its first dose": [0, 1.6, 5.6, 3.5, 0, 0, 0], "at_400_°C_where_the_cycles_give_no_growth": {"left_on_each_nm2": {"O*": 16, "I*": 5.3, "Cu*": 2.6}, "most_limiting_step": "None was confirmed. Making H* + I* → HI* ten times faster both ways raises the growth a few cycles later from 0.04 to 0.077, the most of 11 tried that pile up no residue, but that gain fades. Over the last 20 of 200 more cycles the mean growth is 0.011 with that haste, and 0.011 without. No other step was followed so long."}}, "optB88-vdW": {"outcomes": {"50 to 75 °C": "no growth of CuAl2, with solid Al2O3 favoured", "100 to 225 °C": "no growth of CuAl2, with solid C favoured", "250 to 450 °C": "no growth of CuAl2", "475 to 525 °C": "etching", "550 to 650 °C": "etching; a dose converts or removes nearly all of the main solid within reach, so the amounts may depend on that assumed depth"}, "°C": [100, 150, 200, 250, 300, 350, 400], "Cu in a cycle": [0.016, 0.053, 0.013, 0, 0, 0, 0], "Al in a cycle": [0, 0, 0, 0, 0, 0, -0.0097], "Cu from the precursor alone, with no sink for its carbon": [0, 0.025, 0.01, 0, 0, 0, 0], "Cu from the precursor alone, if its residues can form solids, and its carbon graphite, with no barrier": [0, 0.025, 0.01, 0, 0, 0, 0], "still_changing_in_the_last_cycle": "150 to 175 °C", "earlier_cycles_that_did_grow_where_the_last_doesn't,_if_ten_or_more": {"175 °C": 13, "200 °C": 12, "225 °C": 10}, "C left in broken ligands by its first dose": [0, 0, 3.3, 0, 0, 0.044, 0.02], "at_400_°C_where_the_cycles_give_no_growth": {"left_on_each_nm2": {"O*": 15, "Cu*": 9.1, "I*": 5.2, "N*": 0.74}}}, "RPBE": {"outcomes": {"50 to 325 °C": "no growth of CuAl2, with solid Al2O3 favoured", "350 °C": "etching, with solid Al2O3 favoured", "375 °C": "etching, with solid Al2O3 favoured; a dose converts or removes nearly all of the main solid within reach, so the amounts may depend on that assumed depth", "400 to 650 °C": "etching; a dose converts or removes nearly all of the main solid within reach, so the amounts may depend on that assumed depth"}, "°C": [100, 150, 200, 250, 300, 350, 400], "Cu in a cycle": [0, 0, 0, 0, -0.028, -0.49, -5.0], "Al in a cycle": [0, 0, 0, -0.016, -0.056, -0.97, -10], "Cu from the precursor alone, with no sink for its carbon": [0, 0, 0, 0, 0, 0, 0], "Cu from the precursor alone, if its residues can form solids, and its carbon graphite, with no barrier": [0, 0, 0, 0, 0, 0, 0], "still_changing_in_the_last_cycle": "250 °C", "C left in broken ligands by its first dose": [0, 0, 0, 0, 0, 0, 0.0075], "at_325_°C_where_the_cycles_give_no_growth": {"left_on_each_nm2": {"Cu*": 11, "O*": 11, "CuI*": 0.81, "I*": 0.72}}}, "rev-vdW-DF2, if every adsorbate crowds every other": {"50 to 125 °C": "no growth of CuAl2, with solid Al2O3 favoured", "150 to 175 °C": "no growth of CuAl2, with solid AlN favoured", "200 °C": "no growth of CuAl2, with solid C favoured", "225 to 475 °C": "no growth of CuAl2, with solid Al2O3 favoured", "500 to 650 °C": "no growth of CuAl2, with solid AlN favoured"}, "rev-vdW-DF2, if a metal atom can join or leave the film with one halogen, as at a kink": {"50 °C": "no growth of CuAl2, with solid Al2O3 favoured", "75 to 100 °C": "no growth of CuAl2, with solid C favoured", "125 °C": "self-limited growth, off the film's composition, with solid C favoured", "150 °C": "no growth of CuAl2, with solid Al2O3 favoured", "175 to 200 °C": "no growth of CuAl2, with solid C favoured", "225 to 250 °C": "no growth of CuAl2", "275 to 375 °C": "no growth of CuAl2, with solid Al2O3 favoured", "400 to 475 °C": "no growth of CuAl2", "500 to 525 °C": "etching", "550 to 650 °C": "etching; a dose converts or removes nearly all of the main solid within reach, so the amounts may depend on that assumed depth"}}, "one_simulated_cycle": {"about": "Cycle 100 of rev-vdW-DF2's simulation at 125 °C, on each nm². Only the largest amounts are given.", "doses": [{"dose": "Cu(dmap)2", "gases_given_off_less_taken_up": {"Cu(dmap)2(g)": -0.29}, "left_after_its_purge": {"O*": 10, "I*": 6.2, "Cu*": 5.5, "dmap*": 0.71, "CH2*": 0.26, "CH3N*": 0.1}, "change_in_solids": {"Cu(s)": 0.29}}, {"dose": "AlI3", "gases_given_off_less_taken_up": {"Cu(dmap)2(g)": 0.07}, "left_after_its_purge": {"O*": 10, "I*": 6.2, "Cu*": 5.5, "dmap*": 0.57, "CH2*": 0.26, "CH3N*": 0.1}, "change_in_solids": {"Cu(s)": -0.069}}, {"dose": "H2", "gases_given_off_less_taken_up": {"Hdmap(g)": 0.31, "H2(g)": -0.16, "Cu(dmap)2(g)": 0.065}, "left_after_its_purge": {"O*": 10, "I*": 6.2, "Cu*": 5.5, "CH2*": 0.26, "dmap*": 0.12, "CH3N*": 0.1}, "change_in_solids": {"Cu(s)": -0.065}}]}, "simulated_window_up_to_400_°C": {"rev-vdW-DF2": "none", "r²SCAN+rVV10": "none", "optB88-vdW": "none", "RPBE": "none", "agreement": "No functional has one.", "rev-vdW-DF2, if every adsorbate crowds every other": "none", "rev-vdW-DF2, if the steps whose tops weren't found have no barrier": "none", "rev-vdW-DF2, if a metal atom can join or leave the film with one halogen, as at a kink": "none", "self-limited growth, without the window's other conditions": {"rev-vdW-DF2": "125 °C", "r²SCAN+rVV10": "none", "optB88-vdW": "none", "RPBE": "none"}}}